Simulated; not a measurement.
{"formula": "InN", "space_group": "P6_3mc", "property": "a first look at the mean thermal expansion and, from orthorhombic up, each axis's", "method": {"name": "quasi-harmonic phonons in a learned potential, starting from the crystal as relaxed in r²SCAN", "program": "the learned potential PET-MAD", "settings": {"potential": "PET-MAD"}, "run_in": "PET-MAD", "by_quantity": ["bulk modulus: PET-MAD, Reuss's bound at 300 K, on a structure that the potential relaxed and DFT didn't", "Grüneisen parameter: PET-MAD, quasi-harmonic to first order, on a structure that the potential relaxed and DFT didn't, at 300 K", "heat capacity: PET-MAD, quasi-harmonic to first order, at constant pressure, on a structure that the potential relaxed and DFT didn't, at 300 K", "linear thermal expansion: PET-MAD, quasi-harmonic to first order, on a structure that the potential relaxed and DFT didn't, at 300 K; a mean over directions", "mean linear thermal expansion: PET-MAD, quasi-harmonic to first order, on a structure that the potential relaxed and DFT didn't; a mean over directions"], "in_general": "The potential, not DFT, relaxes the crystal, whose phonons are calculated with it pulled and pushed. Grüneisen's relation gives the expansion, at the volume of 0 K. A potential's phonons can change erratically with strain. Which axis expands most is often wrong. The potential gives the forces and stresses. Our own scripts relax the crystal and take its compliance and force constants by finite differences, phonopy interpolates those, and the scripts sum over the modes.", "caveats": ["This first-order formula was chosen here over the full quasi-harmonic one because it matched measured expansions better, and this crystal may have been among those compared."]}, "caution": "Some of these results are doubtful; see the notes after them.", "values": {"mean_linear_thermal_expansion_at_300_K_by_a_learned_potential_in_10⁻⁶/K": 3.8, "mean_linear_thermal_expansion_from_300_to_1000_K_by_a_learned_potential_in_10⁻⁶/K": 5.1, "mean_Grüneisen_parameter_at_300_K_by_a_learned_potential": 0.75, "thermal_pressure_coefficient_at_300_K_by_a_learned_potential_in_MPa/K": 1.57, "Reuss_bulk_modulus_at_300_K_by_a_learned_potential_in_GPa": "135.0 (and 139.1 at 0 K without vibrations)", "heat_capacity_at_constant_pressure_at_300_K_by_a_learned_potential_in_J/(K·mol_of_atoms)": 19.6, "thermal_expansion_along_a_at_300_K_by_a_learned_potential_in_10⁻⁶/K": 4.1, "thermal_expansion_along_b_at_300_K_by_a_learned_potential_in_10⁻⁶/K": 4.1, "thermal_expansion_along_c_at_300_K_by_a_learned_potential_in_10⁻⁶/K": 3.2}, "structure": {"cell": {"a": 3.548, "c": 5.722}, "sites": [["In", "2b", "1/3", "2/3", 0], ["N", "2b", "1/3", "2/3", 0.3794]], "relaxed_in": "r²SCAN", "starting_structure": "a measured one from the Crystallography Open Database"}, "notes_on_the_results": {"notes": ["Thermal expansion, quasi-harmonic to first order, in the learned potential PET-MAD, which learned r²SCAN. The potential itself relaxed the crystal, to 15.54 Å³ per atom, and every value here is for that structure, which DFT didn't relax. The phonons are on a dense mesh, with the crystal pulled and pushed a little. The axes are those of its cell in P6_3mc, with a = 3.54 and c = 5.71 Å. The values along them are very unsure: the length of our pulls alone can part two equivalent directions by 10 × 10⁻⁶/K, as it did when hcp Zr was treated as orthorhombic. It leaves out electrons, spins, defects, melting and other changes of phase, and any anharmonicity beyond the modes' shift with strain.", "At 300 K the mean linear coefficient is 3.8 × 10⁻⁶/K: 4.1 across c and 3.2 along c. The mean coefficient is 0.5 at 100 K, 2.5 at 200 K, 4.6 at 400 K, 5.0 at 500 K, 5.4 at 700 K, 5.6 at 1000 K and 5.7 at 1300 K, and averages 5.1 from 300 to 1000 K. The modes and the stiffness are kept as at 0 K, so a real crystal's coefficient usually rises further when hot.", "At 300 K the coefficient is the mean Grüneisen parameter, 0.75, times the heat capacity, 2.07 J/(K cm³), over three times the bulk modulus, 135.8 GPa by Reuss's bound, all at the volume that zero-point motion gives at 0 K. The first two multiply to the thermal pressure coefficient, by which the pressure rises at fixed volume: 1.57 MPa/K.", "The lower half of the modes, at 136 cm⁻¹ on average and with 95% of their kinetic energy on In, have a Grüneisen parameter of 0.28, and add 0.9 × 10⁻⁶/K to the mean coefficient. For the upper half (525 cm⁻¹, 95% on N) those are 1.51 and 3.0.", "If the cell were held, the thermal pressure would grow by 1.63 across c and 1.44 along c, in MPa/K. The compliances that turn that into strain, at the volume of 0 K, are S₁₁ + S₁₂ = 3.94, S₁₃ = −1.59 and S₃₃ = 5.83 per TPa.", "Zero-point motion changes the static crystal's volume by +0.60%, and warming to 300 K by a further +0.14%. That takes the bulk modulus from the static crystal's 139.1 GPa to 135.0. The heat capacity at 300 K is 19.5 J/(K·mol of atoms) at constant volume, and 19.6 at constant pressure."], "on_the_method": {"caveats": ["The phonons are on a dense mesh, with the crystal pulled and pushed a little. The axes are those of its cell in P6_3mc, with a = 3.54 and c = 5.71 Å. The values along them are very unsure: the length of our pulls alone can part two equivalent directions by 10 × 10⁻⁶/K, as it did when hcp Zr was treated as orthorhombic. It leaves out electrons, spins, defects, melting and other changes of phase, and any anharmonicity beyond the modes' shift with strain."]}}, "run_times": {"this_calculation": ["The learned potential PET-MAD, relaxation (4 atoms): 14 s on 4 vCPUs (AMD EPYC).", "The learned potential PET-MAD, relaxation, and quasi-harmonic phonons in supercells (4-atom unit cell): 84 s on 4 vCPUs (AMD EPYC).", "Together these used 6.5 vCPU-minutes."]}}